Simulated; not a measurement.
{"formula": "BaSr2CaCu", "space_group": "P4/mmm", "property": "relaxed structure and formation energy", "method": {"name": "r²SCAN", "program": "dft", "known_error": "On alloys and other crystals with few anions or none in our tests, it missed measured formation enthalpies by 0.05 eV per atom and volumes by 1.5% on average. Its competing phases and elements may have used any of our builds. Put on one zero, their energies agreed within 0.13 meV per atom in nine of ten, but about one magnetic run in fifty ended in another state."}, "notes": ["A learned potential took the relaxation's first steps, and DFT finished it. No distortion of lower symmetry was looked for, except any that an order of spins or orbitals brings, so the crystal may be unstable against one.", "The hull is built from a list of measured and predicted phases of these elements, in the same method. Most of those were relaxed by a learned potential and then loosely by DFT, which in a few left the potential's cell as it was.", "In our tests the cohesive energies of 22 transition metals missed by 0.4 eV per atom on average, and a compound carries its elements' errors in proportion.", "The states at the Fermi level are averaged over about 0.1 eV.", "The formation energy is relative to bcc Ba, fcc Sr (ferromagnetic in r²SCAN, unlike the real metal; the moments lower that metal by about 8 meV per Sr atom), fcc Ca and fcc Cu.", "Our list of phases has no other structure of this formula, so none was compared."], "structure": {"cell": {"a": 6.182, "c": 5.894}, "sites": [["Ba", "1a", 0, 0, 0], ["Sr", "2e", 0, 0.5, 0.5], ["Ca", "1c", 0.5, 0.5, 0], ["Cu", "1d", 0.5, 0.5, 0.5]], "relaxed_in": "r²SCAN", "before_relaxation": {"source": "a calculated one from the Alexandria database", "space_group": "P4/mmm", "cell": {"a": 6.175, "c": 5.89}, "sites": [["Ba", "1a", 0, 0, 0], ["Sr", "2e", 0, 0.5, 0.5], ["Ca", "1c", 0.5, 0.5, 0], ["Cu", "1d", 0.5, 0.5, 0.5]]}}, "values": {"formation_energy_eV_per_atom": 0.017, "energy_above_hull_meV_per_atom": 67, "cohesive_energy_eV_per_atom": 2.3, "band_gap_eV": 0.0, "states_at_fermi_level_per_eV_per_atom": 0.9, "unenhanced_sommerfeld_coefficient_mJ_per_K2_per_mol_of_atoms": 2.12, "density_g_per_cm3": 3.07, "volume_Å3_per_atom": 45.05, "magnetic_order": "none", "dimensions_of_bonding": 3, "is_polar": false, "nearest_neighbours_Å": {"Ca–Cu": 2.95, "Sr–Cu": 3.09, "Ba–Sr": 4.27}, "neighbours": {"Ba": "8 Sr at 4.27 Å and 4 Ca at 4.37 Å [cuboctahedron]", "Sr": "2 Cu at 3.09 Å (180° apart), 4 Ba at 4.27 Å and 4 Ca at 4.27 Å", "Ca": "2 Cu at 2.95 Å (180° apart), 8 Sr at 4.27 Å and 4 Ba at 4.37 Å", "Cu": "2 Ca at 2.95 Å and 4 Sr at 3.09 Å"}, "lowest_mixture_of_other_formulas": [{"formula": "CaCu", "space_group": "P2_1/m", "share_of_atoms": 0.4, "formation_energy_eV_per_atom": -0.108, "structure_is_from": "the Materials Project"}, {"formula": "BaSr17", "space_group": "C2/m", "share_of_atoms": 0.395, "formation_energy_eV_per_atom": -0.006, "structure_is_by_analogy": true}, {"formula": "Ba13Sr2", "space_group": "P-1", "share_of_atoms": 0.205, "formation_energy_eV_per_atom": -0.022, "structure_is_from": "Alexandria"}], "energy_above_that_mixture_meV_per_atom": 67}, "notes_on_the_results": {"notes": ["Weak moments appear on a coarse mesh of k-points, but not on the finest."]}, "run_times": {"relaxation_and_ground_state": ["The learned potential PET-MAD, first guess at the structure, which DFT may not use (5 atoms): 11 s on 4 vCPUs (Intel Xeon).", "r²SCAN single point, 9 runs: from 6 s (5 atoms, 128 k-points, light settings) to 30 s (10 atoms, 64 k-points, spin-polarised, light settings) on 4 vCPUs (AMD EPYC), summing to 2.8 min.", "r²SCAN relaxation, 3 runs (5 atoms, spin-polarised, 5 steps): from 13 s (180 k-points) to 31 s (384 k-points) on 16 vCPUs (AMD EPYC), summing to 61 s.", "r²SCAN single point with band energies (5 atoms, 200 k-points, bands at 113 k-points): 17 s on 4 vCPUs (AMD EPYC).", "Together these used 29 vCPU-minutes."]}}